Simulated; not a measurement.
{"kind": "a ferroelectric domain wall in a random alloy", "material": "Al₀.₉₂₆Zn₀.₀₃₇Ti₀.₀₃₇N", "phase": "wurtzite (P6₃mc), whose non-polar parent has flat hexagonal layers. That phase is assumed, and needn't be the stable one, nor switch in practice", "condition": "on its own relaxed lattice", "wall": "180° wall on (10-10), the zigzag inversion boundary IDB*", "method": "Plane-wave PAW DFT at 0 K, with no applied field and no zero-point energy, in our DFT code, whose builds are named with the runs below. The main method is r²SCAN+rVV10, on whose forces the structures were relaxed. The periodic cell has 216 sites and two walls, and is 24 Å long. It holds one random arrangement (number 1), with the guests spread evenly over the planes, and its lattice is the single domain's, relaxed in the host's shape. The wall's energy is the mean of four walls, from two cells in which the domains have changed places, so that the alloy's local preference for either domain cancels. One wall was then put at four places, 2.7 Å apart, which climbing elastic bands join, with the wall held flat, so that all the rows of atoms in one plane reverse together. A wall that moves row by row meets lower barriers. The learned potential PET-MAD proposed starts and steps. It relaxed 6 shaken copies of each single domain, 11 of each place of the wall and several starting paths for each band, and DFT tried the lowest. A copy of a single domain in which a row had reversed wasn't counted, though in a rich alloy one can be lower. The values in r²SCAN, PBEsol, LDA and HSE06 are single points on the main method's structures, stretched as each one's lattice of the pure host is, which tend to agree better than separate relaxations would. In a rich alloy the pure host's stretch leaves the other methods under stress. VASP 6.6.1 repeated the main method's points, with its own PAW potentials at 600 eV. Our DFT code's energies are on a shifted 2×2×1 k-mesh, at a cutoff of 540 eV (510 in HSE06). Its search for lower electronic states was on for each of those points, which were closed shells, without spin.", "numerical_checks": "One arrangement in a small cell is only a sample. Along one series of AlScN the wall's energy strayed from a smooth trend by up to about 20%. Barriers hold only for the cell that is named, since in AlN eight lone defects' effects on one changed by 100% of their mean size, on average, in a cell of twice the area.", "series": ["The 180° wall on (10-10), the zigzag inversion boundary IDB*, in AlN alloyed with Zn and Ti in the ratio 1:1, in arrangement 1, changing the share of its Al that is replaced", "The 180° wall on (10-10), the zigzag inversion boundary IDB*, in AlN with about 8% of its Al replaced, in arrangement 1, changing the guests"], "lab_check": "No measured barrier or binding energy was found, nor any directly measured wall energy, so those are unchecked. The main method met five of six marks on walls' structure and gap, which were set beforehand. At GaN's (10-10) wall one domain's Ga layers lie 7.5 pm along c from the other's N layers, against a measured 8 ± 1 (7% less), and the wall expands by 4.7 pm, against 0 ± 4, which is the miss (1.7% of the planes' spacing; Labat et al., doi:10.1021/acsnano.5b03857). That plane is lower than (11-20), as is seen. The gap there is unchanged within 0.4%, where luminescence suggests a fall of 0.55% (arXiv:1607.04036). That met its mark only barely, so small changes of a gap shouldn't be trusted. In GaN with 31% Sc, the steps between facing columns are 2% larger for the metals, and 15% smaller for N, than those imaged in a film that its authors modelled at that share (arXiv:2312.08645).", "wall_energy_mJ_per_m2": {"r²SCAN+rVV10": 237, "r²SCAN": 225, "PBEsol": 231, "LDA": 243, "HSE06": 227, "r²SCAN+rVV10 in VASP": 234}, "mean_barrier_of_the_three_steps_in_both_directions_mJ_per_m2": {"r²SCAN+rVV10": 490, "r²SCAN": 489, "PBEsol": 450, "LDA": 473, "HSE06": 485, "r²SCAN+rVV10 in VASP": 496}, "agreement": "The methods agree on the sign of the wall's energy, and span 7% of the largest value. The methods agree on the sign of the mean barrier to one step of the wall, and span 8% of the largest value.", "frame": "The wall lies in the xy plane, with the domain A above it and B below, and a step moves it upwards, so that B grows. From the non-polar parent, A's cations are shifted against its anions towards +x, and B's towards −x, and at a 90° wall both towards +z as well. A row is a line of atoms along x.", "steps": [{"band": 1, "cations_in_the_rows_that_reverse": {"Al": 12}, "barrier_upwards_and_downwards_eV": {"r²SCAN+rVV10": [2.947, 3.163], "r²SCAN": [2.949, 3.163], "PBEsol": [2.711, 2.924], "LDA": [2.818, 3.031], "HSE06": [2.914, 3.133], "r²SCAN+rVV10 in VASP": [2.982, 3.201]}}, {"band": 2, "cations_in_the_rows_that_reverse": {"Al": 11, "Ti": 1}, "barrier_upwards_and_downwards_eV": {"r²SCAN+rVV10": [2.769, 2.613], "r²SCAN": [2.772, 2.617], "PBEsol": [2.556, 2.412], "LDA": [2.634, 2.493], "HSE06": [2.745, 2.59], "r²SCAN+rVV10 in VASP": [2.8, 2.643]}}, {"band": 3, "cations_in_the_rows_that_reverse": {"Al": 11, "Zn": 1}, "barrier_upwards_and_downwards_eV": {"r²SCAN+rVV10": [2.713, 2.911], "r²SCAN": [2.714, 2.911], "PBEsol": [2.498, 2.686], "LDA": [2.588, 2.77], "HSE06": [2.68, 2.88], "r²SCAN+rVV10 in VASP": [2.74, 2.938]}}], "in_r²SCAN+rVV10": {"lattice_Å": {"a": 3.117, "c": 4.986}, "shift_between_the_domains_as_a_share_of_the_pure_host's": 1.001, "wall's_area_in_the_cell_Å2": 93.3, "pure_host's_wall_energy_mJ_per_m2": 257, "bonds_and_charges": {"about": "An ion's neighbours are the counter-ions within 1.27 times the mean of its three shortest bonds.", "in_a_single_domain": {"Al": {"ions_by_number_of_neighbours": {"4": 100}, "shortest_mean_longest_bond_Å": [1.831, 1.891, 1.939], "least_and_most_Bader_charge": [2.5, 2.5]}, "N": {"least_and_most_Bader_charge": [-2.5, -1.99]}, "Zn": {"ions_by_number_of_neighbours": {"4": 4}, "shortest_mean_longest_bond_Å": [1.99, 2.018, 2.045], "least_and_most_Bader_charge": [1.09, 1.1]}, "Ti": {"ions_by_number_of_neighbours": {"4": 4}, "shortest_mean_longest_bond_Å": [1.861, 1.919, 1.947], "least_and_most_Bader_charge": [2.05, 2.05]}}, "within_2.9_Å_of_the_walls": {"Al": {"ions_by_number_of_neighbours": {"4": 45}, "shortest_mean_longest_bond_Å": [1.823, 1.885, 1.959], "least_and_most_Bader_charge": [2.5, 2.51]}, "N": {"least_and_most_Bader_charge": [-2.51, -2.2]}, "Zn": {"ions_by_number_of_neighbours": {"4": 1}, "shortest_mean_longest_bond_Å": [1.986, 2.026, 2.115], "least_and_most_Bader_charge": [1.09, 1.09]}, "Ti": {"ions_by_number_of_neighbours": {"4": 2}, "shortest_mean_longest_bond_Å": [1.903, 1.915, 1.944], "least_and_most_Bader_charge": [2.05, 2.06]}}}}, "gap_on_the_k-mesh,_which_misses_Γ,_in_a_single_domain_and_with_the_walls_eV": {"r²SCAN+rVV10": [3.14, 3.01], "HSE06": [4.29, 4.11]}, "structure_in_r²SCAN+rVV10": {"about": "The atoms within 2.9 Å of the plane where the domains were joined, in Å.", "cell": [[9.972, 0.0, 0.0], [0.0, 9.351, 0.0], [0.009, 1.547, 24.353]], "atoms": ["Al -0.368 6.228 -1.803", "N 2.733 6.230 -1.810", "Al -0.371 0.001 -1.800", "N 2.730 0.001 -1.795", "Al -0.370 3.128 -1.799", "N 2.736 3.124 -1.807", "Al 4.636 6.228 -1.809", "N 7.725 6.236 -1.806", "Al 4.638 0.005 -1.803", "N 7.725 0.001 -1.806", "Al 4.635 3.123 -1.801", "N 7.715 3.121 -1.823", "Al 2.137 7.780 -0.975", "N 0.226 7.793 -0.937", "Al 2.135 1.569 -0.976", "N 0.223 1.564 -0.938", "Al 2.152 4.681 -0.939", "N 0.229 4.675 -0.931", "Al 7.134 7.793 -0.952", "N 5.208 7.793 -0.927", "Al 7.127 1.561 -0.962", "N 5.202 1.568 -0.917", "Al 7.123 4.679 -0.955", "N 5.200 4.670 -0.915", "Al 0.278 7.778 0.936", "N 2.237 7.759 0.930", "Al 0.279 1.575 0.933", "N 2.238 1.596 0.926", "Al 0.318 4.678 0.947", "N 2.245 4.674 0.945", "Al 5.336 7.768 0.940", "N 7.251 7.795 0.940", "Al 5.343 1.586 0.942", "N 7.258 1.569 0.921", "Al 5.327 4.677 0.954", "N 7.246 4.672 0.923", "Ti 2.803 9.354 1.800", "N -0.233 9.355 1.814", "Al 2.847 3.149 1.826", "N -0.258 3.121 1.820", "Al 2.848 6.201 1.823", "N -0.256 6.231 1.820", "Al 7.819 9.360 1.806", "N 4.725 9.355 1.807", "Al 7.818 3.129 1.806", "N 4.732 3.116 1.827", "Al 7.814 6.223 1.816", "N 4.724 6.235 1.814"]}, "run_times": ["r²SCAN+rVV10 relaxation of the unit cell in our DFT code, with starts or steps proposed by the learned potential PET-MAD, and its Berry phases (4 atoms): 26 s on 8 vCPUs (AMD EPYC).", "r²SCAN+rVV10 relaxations and elastic bands of a clean wall in our DFT code, with starts or steps proposed by the learned potential PET-MAD (36 atoms): 259 s on 8 vCPUs (AMD EPYC).", "r²SCAN+rVV10 single points in our DFT code, with a search for lower electronic states (36 atoms): 39 s on 8 vCPUs (AMD EPYC).", "r²SCAN+rVV10 relaxations of the alloy's two single domains, in our DFT code, with starts or steps proposed by the learned potential PET-MAD (216 atoms): 293 s on 16 vCPUs (Intel Xeon 6975P-C).", "r²SCAN+rVV10 relaxations of the alloy with the wall at one place, in our DFT code, with starts or steps proposed by the learned potential PET-MAD, 5 runs (216 atoms): 150 to 291 s each on 16 vCPUs (Intel Xeon).", "r²SCAN+rVV10 elastic bands of one step of the wall, in our DFT code, with starts or steps proposed by the learned potential PET-MAD, 3 runs (216 atoms): 976 to 4,194 s each on 16 vCPUs (AMD EPYC, Intel Xeon).", "r²SCAN+rVV10 single points in our DFT code, with a search for lower electronic states (216 atoms): 948 s on 16 vCPUs (AMD EPYC).", "r²SCAN relaxation of the unit cell in our DFT code, with starts or steps proposed by the learned potential PET-MAD, and its Berry phases (4 atoms): 22 s on 8 vCPUs (AMD EPYC).", "r²SCAN single points in our DFT code, with a search for lower electronic states (216 atoms): 930 s on 16 vCPUs (AMD EPYC).", "PBEsol relaxation of the unit cell in our DFT code, with starts or steps proposed by the learned potential PET-MAD, and its Berry phases (4 atoms): 20 s on 8 vCPUs (AMD EPYC).", "PBEsol single points in our DFT code, with a search for lower electronic states (216 atoms): 288 s on 16 vCPUs (Intel Xeon).", "LDA relaxation of the unit cell in our DFT code, with starts or steps proposed by the learned potential PET-MAD, and its Berry phases (4 atoms): 17 s on 8 vCPUs (AMD EPYC).", "LDA single points in our DFT code, with a search for lower electronic states (216 atoms): 186 s on 16 vCPUs (AMD EPYC).", "HSE06 relaxation of the unit cell in our DFT code, with starts or steps proposed by the learned potential PET-MAD (4 atoms): 19 s on 8 vCPUs (AMD EPYC).", "HSE06 single points in our DFT code, with a search for lower electronic states (216 atoms): 14,601 s on 16 vCPUs (Intel Xeon Platinum 8124M)."]}